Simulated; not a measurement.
{"material": "amorphous SiO₂/largely crystalline HfO₂ with an oxide layer of 75% Al and 25% V", "family": "dipole layers between amorphous silica and largely crystalline hafnia", "design": {"dopant": "V", "codopant": "Al", "share": 75}, "added_cations_1e14_per_cm2": {"Al": 5.44, "V": 1.81}, "method": "Learned potentials made this structure. NEP89 quenched the two films, and PET-MAD relaxed them, and then, with every mass set to 25 u, melted the middle of the stack at 5000 K, held it at 3200 K for 4.5 ps, cooled it to 1400 K in 9 ps and then to 100 K, and relaxed it. r²SCAN at 500 eV (PAW, Γ point, dipole correction) then relaxed it for up to 12 steps, towards 0.12 eV/Å. Atoms tagged 0 stayed where the potentials put them, and those tagged 2 moved as one body. The undoped stacks' and crystalline oxides' values were calculated beforehand in the DFT code, with the same PAW files. A threshold shift is the vacuum step of a blank, which is the same stack with a layer of HfO₂, less this stack's.", "check_against_measurements": "This method missed its check: for six elements, differences between mean shifts were 0.32 V off, where 0.25 was allowed and predicting no change gives 0.44. That supports a large change's direction, and not its size. The other quantities are unchecked. Measured with Al alone, in other stacks: +40 mV for each 10¹⁴/cm² (Suarez-Segovia et al., IEEE Electron Device Letters), and +0.12 V for 0.56 nm of its oxide (Zheng et al., IEEE Transactions on Electron Devices, 2022). No measured shift was compared for V.", "limits": "There is no silicon channel, gate metal or fixed charge, and the layer was put at the interface by hand. The potentials have no explicit long-range electrostatics. PET-MAD's energies favour large dipoles more than r²SCAN's do, so it probably exaggerates differences between layers. The slab's free faces can set its gap. The melt's height is fixed by an assumed volume for each oxide, which the added thickness mostly repeats.", "note": "This is one small glass. Its step scatters from glass to glass by 0.6 to 1.2 V, depending on the layer, so only the mean of many is a prediction. A state's shares are as the DFT code divides it among the atoms, and another division would give other shares.", "zero_of_the_shifts": "The blank only adds HfO₂ to HfO₂, which should shift nothing, yet its vacuum step lies 0.26 ± 0.05 V from that of the stack with no layer, for an unknown cause. So the zero of these shifts is unsure by about that much, and those from the blank were mostly more negative than the measured ones.", "threshold_shift_of_all_cells_V": {"mean": 0.284, "standard_error": 0.077, "cells": 127, "mean_from_the_stack_with_no_layer": 0.555}, "r2SCAN": {"vacuum_step_hafnia_less_silica_eV": -2.1, "slab_gap_eV": 1.409, "highest_filled_state_shares": {"Si": 0.0, "O": 0.93, "Hf": 0.01, "Al": 0.05, "V": 0.01}, "lowest_empty_state_shares": {"Si": 0.0, "O": 0.26, "Hf": 0.04, "Al": 0.0, "V": 0.7}, "threshold_shift_V": 0.495, "largest_force_left_eV_per_angstrom": 0.119, "dopants": {"Al": {"effective_coordination_number": 3.99, "oxygen_bond_angstrom": 1.794, "share_of_its_oxygens_on_Si": 0.37, "share_of_its_oxygens_on_Hf": 0.63}, "V": {"effective_coordination_number": 3.93, "oxygen_bond_angstrom": 1.735, "share_of_its_oxygens_on_Si": 0.25, "share_of_its_oxygens_on_Hf": 0.75}}, "Si_O_Si_bridges": 41, "oxygens_on_one_Si": 14, "O_O_bonds": 0}, "structure_from_the_learned_potentials": {"cell_angstrom": [10.5, 10.5, 29.0], "elements": "Si Si O O Si O O Si O Si Si Si O O O O Si Si O O O O Si O O O O O Si O Si O O O O O Si O Si O Si O O O O O O O O O Si O Si Si Si Si O Si O O O O O Si Si O O O O O O Si O Hf O Hf O O O O O O O O O Hf O Hf Hf O O O O O O Hf Hf O Hf Hf O O O O O O Hf Hf O Hf Hf Hf O O Hf O Hf O O Hf O Hf O O Hf Hf O Hf O O O O O O Hf O O O O Hf O Hf O O O Al O O O Al Al Al O O Al O O O O V V Al O O O O", "tags": "0110000100011010001011010101101001010110101110000001011100011110110101012221211111212112122112121111211222211121222122222222121122211122112211111111111111111111111111", "positions_angstrom": [[4.136, 7.156, 6.524], [7.266, 9.835, 11.823], [7.701, 3.221, 11.489], [8.192, 3.64, 8.842], [0.783, 10.255, 6.176], [3.46, 0.611, 9.208], [5.888, 6.121, 8.742], [5.102, 7.875, 12.232], [10.328, 5.417, 8.12], [1.398, 2.364, 6.669], [1.23, 7.497, 6.095], [6.41, 7.187, 14.658], [9.489, 7.168, 12.288], [1.045, 3.868, 6.245], [2.724, 2.736, 10.304], [9.166, 0.664, 9.041], [3.33, 0.616, 7.6], [4.938, 7.411, 9.139], [6.011, 6.804, 13.13], [4.761, 0.127, 7.061], [6.292, 1.992, 13.343], [7.466, 8.368, 14.816], [5.347, 4.935, 7.72], [3.11, 0.593, 11.946], [4.253, 4.158, 8.629], [8.444, 10.313, 12.784], [7.31, 9.97, 7.277], [1.215, 6.174, 10.06], [8.725, 7.176, 10.854], [4.71, 5.647, 6.404], [8.628, 3.908, 10.356], [0.608, 2.029, 8.05], [0.932, 1.259, 5.54], [1.006, 0.814, 10.324], [3.703, 7.352, 8.082], [3.403, 5.072, 11.01], [5.804, 9.42, 7.345], [5.217, 3.006, 10.974], [8.286, 5.458, 16.429], [8.168, 1.87, 6.895], [10.414, 1.648, 9.476], [9.794, 10.191, 6.772], [1.407, 1.999, 19.346], [6.761, 0.735, 11.065], [1.615, 6.732, 12.481], [0.265, 6.257, 5.651], [1.03, 7.616, 7.724], [5.348, 8.243, 6.277], [2.071, 10.156, 7.194], [5.714, 8.797, 8.849], [7.937, 3.423, 7.268], [9.992, 2.975, 10.354], [8.584, 0.428, 7.519], [2.605, 1.12, 10.521], [3.966, 3.748, 10.213], [1.874, 5.51, 11.385], [6.418, 3.913, 7.092], [10.377, 4.962, 6.558], [2.784, 7.264, 5.667], [4.809, 7.391, 10.725], [2.608, 3.727, 18.022], [8.528, 5.539, 10.628], [8.931, 4.046, 16.102], [0.256, 6.779, 8.889], [6.451, 2.206, 11.708], [7.687, 8.427, 10.988], [2.973, 2.084, 6.971], [9.593, 7.64, 9.56], [0.846, 8.879, 5.324], [1.176, 4.248, 12.135], [8.918, 4.305, 6.314], [5.947, 1.896, 14.919], [3.434, 0.414, 23.612], [10.054, 7.412, 22.148], [5.92, 2.162, 21.848], [8.9, 5.754, 19.545], [5.918, 5.661, 21.855], [7.656, 8.486, 17.551], [7.014, 5.916, 15.478], [9.141, 0.227, 15.552], [1.616, 4.143, 15.692], [4.977, 5.901, 17.996], [0.669, 9.16, 21.856], [4.954, 7.814, 15.341], [0.667, 5.663, 21.861], [1.026, 5.94, 16.508], [4.294, 1.751, 17.726], [2.141, 2.163, 23.24], [9.006, 8.774, 16.022], [8.683, 3.911, 23.616], [8.644, 2.167, 21.652], [7.692, 5.612, 17.96], [9.632, 3.769, 20.01], [3.396, 2.169, 21.656], [5.041, 9.341, 17.695], [10.054, 3.912, 22.145], [3.492, 2.222, 19.529], [2.285, 2.139, 14.228], [0.788, 3.495, 13.914], [8.568, 1.93, 19.479], [5.919, 9.161, 21.853], [4.718, 2.852, 15.27], [0.018, 5.011, 18.197], [3.395, 9.16, 21.659], [3.432, 3.912, 23.614], [8.641, 5.661, 21.66], [2.14, 5.661, 23.245], [8.704, 9.02, 19.381], [6.883, 2.522, 18.721], [0.779, 0.321, 18.204], [2.14, 9.16, 23.243], [2.952, 2.609, 16.194], [8.683, 0.414, 23.606], [8.681, 7.412, 23.618], [7.389, 9.16, 23.241], [7.364, 7.377, 19.835], [10.057, 0.412, 22.139], [6.242, 3.911, 23.666], [3.391, 5.661, 21.658], [7.391, 2.163, 23.236], [3.431, 7.411, 23.613], [4.807, 0.412, 22.142], [6.244, 0.414, 23.666], [0.991, 3.91, 23.672], [3.52, 5.678, 19.256], [7.389, 5.66, 23.243], [7.429, 0.123, 19.112], [6.132, 0.969, 17.745], [0.994, 0.413, 23.666], [0.991, 7.414, 23.676], [6.241, 7.412, 23.668], [7.159, 2.072, 16.033], [2.222, 9.781, 18.982], [9.865, 0.291, 19.971], [4.803, 3.912, 22.141], [8.643, 9.158, 21.658], [9.499, 6.629, 16.426], [9.937, 7.372, 19.971], [0.669, 2.164, 21.853], [4.804, 7.41, 22.142], [4.52, 0.427, 20.015], [6.043, 7.487, 18.347], [2.187, 6.441, 18.025], [1.78, 4.416, 20.207], [4.421, 7.649, 19.851], [2.388, 0.43, 13.562], [2.043, 7.016, 15.221], [5.605, 0.401, 15.589], [10.465, 5.472, 14.254], [3.247, 7.974, 14.5], [8.961, 2.225, 16.019], [9.673, 0.466, 13.832], [4.447, 3.894, 20.007], [3.228, 9.746, 14.863], [4.656, 9.515, 15.948], [9.743, 2.279, 14.298], [9.603, 1.877, 17.724], [3.664, 7.95, 12.875], [1.766, 1.132, 16.71], [0.977, 3.743, 18.984], [0.206, 6.97, 13.49], [3.67, 9.336, 19.774], [0.749, 0.045, 13.38], [10.367, 8.261, 14.533], [5.856, 9.299, 12.45], [10.051, 9.255, 17.796]]}, "structure_after_r2SCAN": {"cell_angstrom": [10.5, 10.5, 29.0], "elements": "Si Si O O Si O O Si O Si Si Si O O O O Si Si O O O O Si O O O O O Si O Si O O O O O Si O Si O Si O O O O O O O O O Si O Si Si Si Si O Si O O O O O Si Si O O O O O O Si O Hf O Hf O O O O O O O O O Hf O Hf Hf O O O O O O Hf Hf O Hf Hf O O O O O O Hf Hf O Hf Hf Hf O O Hf O Hf O O Hf O Hf O O Hf Hf O Hf O O O O O O Hf O O O O Hf O Hf O O O Al O O O Al Al Al O O Al O O O O V V Al O O O O", "tags": "0110000100011010001011010101101001010110101110000001011100011110110101012221211111212112122112121111211222211121222122222222121122211122112211111111111111111111111111", "positions_angstrom": [[4.136, 7.156, 6.524], [7.215, 9.842, 11.656], [7.651, 3.215, 11.461], [8.192, 3.64, 8.842], [0.783, 10.255, 6.176], [3.46, 0.611, 9.208], [5.888, 6.121, 8.742], [4.879, 8.061, 12.135], [10.328, 5.417, 8.12], [1.398, 2.364, 6.669], [1.23, 7.497, 6.095], [6.11, 7.312, 14.55], [9.631, 7.311, 12.094], [1.045, 3.868, 6.245], [2.66, 2.76, 10.232], [9.166, 0.664, 9.041], [3.33, 0.616, 7.6], [4.938, 7.411, 9.139], [5.614, 6.908, 13.072], [4.761, 0.127, 7.061], [6.22, 1.887, 13.215], [7.218, 8.445, 14.618], [5.347, 4.935, 7.72], [3.08, 0.71, 11.938], [4.253, 4.158, 8.629], [8.386, 10.321, 12.62], [7.31, 9.97, 7.277], [1.221, 6.263, 10.07], [8.7, 7.178, 10.764], [4.71, 5.647, 6.404], [8.618, 3.894, 10.354], [0.608, 2.029, 8.05], [0.932, 1.259, 5.54], [0.996, 0.796, 10.304], [3.703, 7.352, 8.082], [3.379, 5.056, 11.017], [5.804, 9.42, 7.345], [5.166, 2.981, 10.916], [8.015, 5.566, 16.234], [8.168, 1.87, 6.895], [10.409, 1.641, 9.465], [9.794, 10.191, 6.772], [1.139, 2.129, 19.139], [6.744, 0.745, 10.88], [1.706, 6.707, 12.526], [0.265, 6.257, 5.651], [1.03, 7.616, 7.724], [5.348, 8.243, 6.277], [2.071, 10.156, 7.194], [5.714, 8.797, 8.849], [7.937, 3.423, 7.268], [9.967, 2.946, 10.37], [8.584, 0.428, 7.519], [2.581, 1.15, 10.484], [3.922, 3.748, 10.185], [1.866, 5.551, 11.362], [6.418, 3.913, 7.092], [10.377, 4.962, 6.558], [2.784, 7.264, 5.667], [4.615, 7.429, 10.688], [2.374, 3.854, 17.819], [8.536, 5.526, 10.666], [8.66, 4.163, 15.864], [0.256, 6.779, 8.889], [6.408, 2.176, 11.595], [7.614, 8.375, 10.921], [2.973, 2.084, 6.971], [9.515, 7.618, 9.442], [0.846, 8.879, 5.324], [1.047, 4.315, 12.02], [8.918, 4.305, 6.314], [5.781, 1.869, 14.761], [3.209, 0.542, 23.363], [9.829, 7.54, 21.899], [5.695, 2.291, 21.599], [8.704, 5.883, 19.311], [5.692, 5.79, 21.606], [7.345, 8.662, 17.344], [6.706, 6.026, 15.346], [8.917, 0.352, 15.362], [1.433, 4.328, 15.51], [4.719, 5.945, 17.78], [0.444, 9.288, 21.607], [4.698, 7.962, 15.281], [0.441, 5.791, 21.612], [0.769, 6.102, 16.311], [4.07, 1.904, 17.512], [1.916, 2.291, 22.991], [8.738, 8.901, 15.813], [8.457, 4.039, 23.368], [8.418, 2.296, 21.404], [7.428, 5.727, 17.772], [9.424, 3.903, 19.776], [3.171, 2.298, 21.407], [4.665, 9.394, 17.681], [9.828, 4.04, 21.896], [3.232, 2.332, 19.307], [2.06, 2.282, 14.07], [0.583, 3.626, 13.777], [8.379, 2.08, 19.258], [5.694, 9.289, 21.604], [4.518, 2.806, 15.011], [-0.226, 5.112, 17.937], [3.169, 9.288, 21.41], [3.207, 4.04, 23.366], [8.415, 5.789, 21.411], [1.915, 5.789, 22.996], [8.459, 9.151, 19.152], [6.698, 2.724, 18.529], [0.552, 0.437, 17.982], [1.914, 9.289, 22.994], [2.757, 2.763, 15.989], [8.457, 0.543, 23.358], [8.456, 7.54, 23.369], [7.164, 9.289, 22.992], [7.157, 7.478, 19.624], [9.832, 0.541, 21.891], [6.016, 4.039, 23.417], [3.166, 5.789, 21.409], [7.166, 2.291, 22.988], [3.206, 7.539, 23.364], [4.582, 0.541, 21.893], [6.018, 0.542, 23.417], [0.766, 4.039, 23.423], [3.272, 5.804, 19.049], [7.164, 5.789, 22.994], [7.225, 0.294, 18.931], [5.925, 1.17, 17.627], [0.769, 0.541, 23.417], [0.766, 7.542, 23.427], [6.016, 7.541, 23.42], [6.951, 2.165, 15.89], [2.049, 9.98, 18.744], [9.656, 0.414, 19.728], [4.578, 4.04, 21.892], [8.418, 9.286, 21.409], [9.202, 6.751, 16.255], [9.723, 7.505, 19.717], [0.444, 2.292, 21.604], [4.578, 7.538, 21.893], [4.37, 0.59, 19.751], [5.843, 7.492, 18.143], [1.947, 6.581, 17.817], [1.519, 4.564, 19.967], [4.231, 7.724, 19.635], [2.238, 0.558, 13.474], [1.806, 7.198, 15.023], [5.469, 0.412, 15.545], [10.272, 5.632, 14.114], [3.03, 8.181, 14.355], [8.747, 2.332, 15.806], [9.55, 0.553, 13.672], [4.188, 3.999, 19.77], [2.995, 9.922, 14.858], [4.381, 9.639, 15.936], [9.561, 2.372, 14.111], [9.403, 2.03, 17.504], [3.468, 8.417, 12.75], [1.532, 1.342, 16.534], [0.758, 3.858, 18.739], [0.206, 7.11, 13.411], [3.596, 9.477, 19.328], [0.629, 0.09, 13.295], [10.177, 8.37, 14.446], [5.784, 9.387, 12.275], [9.805, 9.363, 17.582]]}, "run_times": ["melt and quench of 2 cells with the learned potential PET-MAD, 64 runs (166 atoms): 2,394 to 5,449 s each on 4 vCPUs (AMD EPYC, Intel Xeon).", "r²SCAN relaxation, 128 runs (166 atoms): 111 to 646 s each on 16 vCPUs (AMD EPYC, Intel Xeon).", "HSE06 single point, 4 runs (166 atoms): 408 to 1,117 s each on 16 vCPUs (AMD EPYC, Intel Xeon)."]}